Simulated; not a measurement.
{"formula": "CeOAt", "space_group": "P4/nmm", "property": "electric field gradients and quadrupole couplings", "method": {"name": "r²SCAN+rVV10", "program": "dft", "known_error": "In our tests on 74 crystals, none a known magnet or with a U, 83 quadrupole couplings lay typically 10% from the measured ones, but small ones can be far off, and in four salts with nearly degenerate d orbitals Fe's Mössbauer splittings were mostly 1.6 to 3 times too large."}, "notes": ["The gradients are for atoms at rest. Vzz is the tensor's principal value of largest size. A coupling is the size of eQVzz/h, for the isotope's tabulated quadrupole moment Q (Stone, IAEA, INDC(NDS)-0833, 2021).", "Spin–orbit coupling is left out, which can move the gradients at and beside Ce and At. In our tests it moved some heavy elements' by next to nothing, and Bi's in Bi₂Se₃ by over half.", "We haven't compared a gradient at At with measurement, so the known error doesn't cover it.", "The gradients are those of the magnetic state, whose order, uneven filling of the orbitals or slight distortion can give a site a gradient or an asymmetry that the structure's symmetry forbids. Where it makes a site's atoms differ, the largest is given. An NQR line leaves out the hyperfine field of that order, which would split it.", "The remaining notes are on the crystal's structure and ground state.", "Nearly all the compounds of At from which the hull is built are copies of like elements' compounds, so a missing competing phase is likelier than usual.", "r²SCAN leaves the 4f electron of trivalent Ce at the Fermi level, which can make an insulator a metal. A partly filled 4f shell has several states in r²SCAN, and a calculation can end in one that is up to 0.1 eV per atom above the lowest. Spin–orbit coupling, left out unless a result names it, is strong in At. In our r²SCAN tests it raised four astatides' formation energies by 0.2 eV per At atom, lowered KAtF₄'s by as much, and narrowed the astatides' gaps by up to 0.9 eV.", "Beside the open 4f shell of trivalent Ce, Eu or Yb, the gap in r²SCAN+rVV10 usually opens at the 4f levels, and was 4 to 8 times too narrow in our tests on five oxides.", "r²SCAN+rVV10 can choose the wrong magnetic order, or give one to a crystal that really has none."], "caution": "The crystal's structure or ground state is in some doubt; see the notes after the results.", "values": {"sites": {"Ce": {"Vzz_1e21_V_per_m2": null}, "O": {"Vzz_1e21_V_per_m2": -0.43, "asymmetry": 0.31, "Vzz_axis": "at right angles to c", "isotope": "17O", "quadrupole_coupling_size_MHz": 0.266, "highest_NQR_line_MHz": 0.078}, "At": {"Vzz_1e21_V_per_m2": 3.35, "asymmetry": 0.23}}}, "structure": {"origin_choice": 2, "cell": {"a": 4.14, "c": 9.46}, "sites": [["Ce", "2c", 0.25, 0.25, 0.1217], ["O", "2a", 0.75, 0.25, 0], ["At", "2c", 0.25, 0.25, 0.6692]], "relaxed_in": "r²SCAN+rVV10", "starting_structure": "a guess, made by putting other elements into another crystal's structure, with its cell estimated from like compounds, by learned potentials and a fit to DFT's volumes"}, "ground_state": {"method": "r²SCAN+rVV10", "program": "dft", "energy_above_hull_meV_per_atom": 0, "magnetic_order": "antiferromagnetic", "kind_of_order_is_decided_in_this_method": false}, "notes_on_the_results": {"notes": ["In 10²¹ V/m², Vzz comes out as +10.8 (asymmetry 0.35) at Ce. That isn't given as a value, since the f shell may be partly filled, and this calculation can't be relied on for which of its orbitals are filled.", "By Löwdin's projections, O's p orbital along the axis of Vzz holds 1.63 electrons, and the two across it 1.63 each on average. These counts move charge from anions to cations, so they compare only between sites with like neighbours, and to about 0.03 electron. In our tests an imbalance of under 0.2 electron followed the gradient poorly.", "The remaining notes are on the crystal's structure and ground state.", "One compound that might be among its lowest competing phases, Ce₁₆O₂₇ (from the Materials Project, space group P1, with 86 atoms in its primitive cell), went uncalculated, so the energy above the hull may be too low.", "The magnetic order is undecided, since the states that were compared may fill their orbitals differently.", "In its magnetic order, a distortion strains the crystal by up to 0.2% and shifts atoms by up to 0.02 Å, which is averaged out in the structure that is given."]}, "run_times": {"this_property": ["r²SCAN+rVV10 single point with electric field gradients (12 atoms, 120 k-points, spin-polarised): 8.2 min on 16 vCPUs (Intel Xeon).", "r²SCAN+rVV10 single point (12 atoms, 120 k-points, spin-polarised): 5.5 min on 16 vCPUs (Intel Xeon).", "Together these used 3.6 vCPU-hours."]}}